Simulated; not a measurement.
{"formula": "Y2MnSn2", "space_group": "C2/m", "property": "Mössbauer parameters", "of": {"nucleus": "119Sn"}, "method": {"name": "r²SCAN", "program": "dft", "known_error": "In our tests its isomer shifts missed 27 measured ones by 0.12 mm/s on average, and its splittings were typically a quarter off, and too large for tin(II)."}, "notes": ["The parameters are for atoms at rest. Velocities are for the γ ray of 23.87 keV. The splitting has the sign of eQVzz, for the excited level's tabulated quadrupole moment Q of −132 mb (Stone, IAEA, INDC(NDS)-0833, 2021). A site's number counts its element's sites in the structure's order.", "The hyperfine field rests on the calculated magnetic order, leaves out its orbital and dipolar parts, and isn't given as a value. At Sb in Pd₂MnSb it was 15% too large (Phys. Rev. C 13, OSTI 7362589).", "The isomer shift is against CaSnO₃ or SnO₂, from the density at the nucleus by a straight line that is fitted to the measured shifts of 27 sites. How well it ranks similar crystals hasn't been tested.", "Spin–orbit coupling is left out, which can move the gradients at and beside Sn. In our tests it moved some heavy elements' by next to nothing, and Bi's in Bi₂Se₃ by over half.", "The gradients are those of the magnetic state, whose order, uneven filling of the orbitals or slight distortion can give a site a gradient or an asymmetry that the structure's symmetry forbids.", "The remaining notes are on the crystal's structure and ground state.", "r²SCAN can give a metal moments that are too large, or that the real one lacks, and can choose the wrong order."], "values": {"sites": {"Sn1": {"isomer_shift_mm_per_s": 1.75, "quadrupole_splitting_mm_per_s": -1.23, "Vzz_1e21_V_per_m2": 14.6, "asymmetry": 0.32, "Vzz_axis": "at 60° to its shortest bond (to Mn)", "contact_hyperfine_field_T": null}, "Sn2": {"isomer_shift_mm_per_s": 1.79, "quadrupole_splitting_mm_per_s": -1.37, "Vzz_1e21_V_per_m2": 16.4, "asymmetry": 0.27, "Vzz_axis": "towards a neighbouring Sn", "contact_hyperfine_field_T": null}}, "mean_isomer_shift_mm_per_s": 1.77}, "structure": {"cell": {"a": 11.392, "b": 4.541, "c": 10.831, "beta": 116.95}, "sites": [["Y", "4i", 0.0026, 0, 0.1717], ["Y", "4i", 0.1834, 0, 0.6083], ["Mn", "4i", 0.2844, 0, 0.15], ["Sn", "4i", 0.3517, 0, 0.9302], ["Sn", "4i", 0.4706, 0, 0.6175]], "relaxed_in": "r²SCAN", "starting_structure": "a calculated one from the Alexandria database"}, "ground_state": {"method": "r²SCAN", "program": "dft", "energy_above_hull_meV_per_atom": 0, "magnetic_order": "antiferromagnetic"}, "notes_on_the_results": {"notes": ["At Sn1 the calculation gives a contact hyperfine field of size 7.9 T.", "At Sn2 the calculation gives a contact hyperfine field of size 1.8 T.", "By Löwdin's projections, Sn1's valence shell holds 1.40 s and 3.38 p electrons, of which the p orbital along the axis of Vzz holds 0.99 electrons, and the two across it 1.19 each on average; Sn2's valence shell holds 1.36 s and 3.26 p electrons, of which the p orbital along the axis of Vzz holds 0.91 electrons, and the two across it 1.18 each on average. These counts move charge from anions to cations, so they compare only between sites with like neighbours, and to about 0.03 electron. In our tests such counts followed large changes of a gradient, but not always those of about 10%. In a few test crystals an s electron was worth about +3.6 mm/s of shift, and a p electron −0.4."]}, "run_times": {"this_property": ["r²SCAN single point with electric field gradients, 2 runs (10 atoms, spin-polarised): 3.3 min (882 k-points) and 6.2 min (1,680 k-points) on 16 vCPUs (Intel Xeon).", "r²SCAN single point (10 atoms, 450 k-points, spin-polarised): 55 s on 16 vCPUs (AMD EPYC).", "Together these used 2.8 vCPU-hours."]}}